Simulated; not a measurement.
{"formula": "La3BiTe2", "space_group": "P-3m1", "property": "plasma frequency and Fermi velocity", "method": {"name": "r²SCAN+rVV10", "program": "The DFT code and BoltzTraP2 26.3.1", "known_error": "In our tests on 28 metals, its plasma frequencies missed the measured ones by 13% in the median and were mostly too high, most of all in the magnets Fe and FeSn, at 1.7 and 2.6 times the measured."}, "notes": ["BoltzTraP2 interpolated the bands from 2212 irreducible k-points. The sums over the Fermi surface are at 300 K, without spin–orbit coupling. The plasma frequency is Drude's, unscreened. All electrons are taken to have one mean free path λ, which isn't calculated. Correlations that make electrons heavier are left out."], "caution": "The crystal's structure or ground state is in some doubt; see the notes after the results.", "values": {"plasma_frequency_eV": 3.65, "rms_fermi_velocity_1e5_m_per_s": 5.78, "resistivity_times_mean_free_path_1e-16_ohm_m2": 22.2, "lowest_plasma_frequency_eV": 3.37, "highest_plasma_frequency_eV": 3.78, "resistivity_times_mean_free_path_along_best_axis_1e-16_ohm_m2": 20.5, "resistivity_times_mean_free_path_along_worst_axis_1e-16_ohm_m2": 26.4}, "structure": {"cell": {"a": 4.616, "c": 11.252}, "sites": [["La", "1a", 0, 0, 0], ["La", "2d", "1/3", "2/3", 0.332], ["Bi", "1b", 0, 0, 0.5], ["Te", "2d", "1/3", "2/3", 0.8351]], "relaxed_in": "r²SCAN+rVV10", "starting_structure": "a calculated one from the Open Quantum Materials Database"}, "ground_state": {"method": "r²SCAN+rVV10", "program": "dft", "energy_above_hull_meV_per_atom": 5, "magnetic_order": "none"}, "notes_on_the_results": {"notes": ["The plasma frequency is 3.78 eV in the ab plane and 3.37 along c, with a root mean square of 3.65. On their own k-mesh, these sums have 0.53 states per eV and atom at the Fermi level.", "The resistivity times λ is 20.5 × 10⁻¹⁶ Ω m² in the ab plane and 26.4 along c, with a harmonic mean of 22.2.", "The remaining notes are on the crystal's structure and ground state.", "Another structure of this formula, one from Alexandria in space group Cmmm, lies 5 meV per atom below the crystal."]}, "run_times": {"this_property": ["r²SCAN+rVV10 single point with band energies (6 atoms, 243 k-points, bands at 50 k-points): 35 s on 4 vCPUs (Intel Xeon).", "r²SCAN+rVV10 single point with band energies, 8 runs (6 atoms, 243 k-points): from 5 s (bands at 119 k-points) to 60 s (bands at 2,212 k-points) on 16 vCPUs, summing to 2.9 min.", "BoltzTraP2, band interpolation and Boltzmann transport, 5 runs (6 atoms, 4 bands): from 3 s (50 irreducible k-points) to 23 s (2,212 irreducible k-points) on 4 vCPUs (AMD EPYC), summing to 38 s.", "Together these used 50 vCPU-minutes."]}}